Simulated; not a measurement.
{"formula": "In3Al", "space_group": "R-3m", "property": "electric field gradients and quadrupole couplings", "method": {"name": "r²SCAN", "program": "dft", "known_error": "In our tests on 74 crystals, 83 quadrupole couplings of various elements lay typically 10% from the measured ones, and within 25% four times in five, though small ones can be far off."}, "notes": ["The gradients are for atoms at rest. Vzz is the tensor's principal value of largest size. A coupling is the size of eQVzz/h, for the isotope's tabulated quadrupole moment Q (Stone, IAEA, INDC(NDS)-0833, 2021). A site's number counts its element's sites in the structure's order.", "Spin–orbit coupling is left out, which can move the gradients at and beside In. In our tests it moved some heavy elements' by next to nothing, and Bi's in Bi₂Se₃ by over half."], "caution": "Some of these results are doubtful; see the notes after them.", "values": {"sites": {"In1": {"Vzz_1e21_V_per_m2": 3.92, "asymmetry": 0.0, "isotope": "115In", "quadrupole_coupling_size_MHz": 73.1, "highest_NQR_line_MHz": 12.2}, "In2": {"Vzz_1e21_V_per_m2": -2.33, "asymmetry": 0.0, "isotope": "115In", "quadrupole_coupling_size_MHz": 43.5, "highest_NQR_line_MHz": 7.24}, "Al": {"Vzz_1e21_V_per_m2": -0.46, "asymmetry": 0.0, "Vzz_axis": "along c", "isotope": "27Al", "quadrupole_coupling_size_MHz": 1.63, "highest_NQR_line_MHz": 0.489}}}, "structure": {"cell": {"a": 3.239, "c": 31.652}, "sites": [["In", "3a", 0, 0, 0], ["In", "6c", 0, 0, 0.243], ["Al", "3b", 0, 0, 0.5]], "relaxed_in": "r²SCAN", "starting_structure": "a calculated one from the Alexandria database"}, "ground_state": {"method": "r²SCAN", "program": "dft", "energy_above_hull_meV_per_atom": 117, "magnetic_order": "none"}, "notes_on_the_results": {"notes": ["By Löwdin's projections, Al's p orbital along the axis of Vzz holds 0.62 electrons, and the two across it 0.61 each on average. These counts move charge from anions to cations, so they compare only between sites with like neighbours, and to about 0.03 electron. In our tests an imbalance of under 0.2 electron followed the gradient poorly.", "At In1 and In2, a coarser mesh of k-points may change the gradient by up to a quarter, or by 0.04 × 10²¹ V/m² where it is small.", "The remaining notes are on the crystal's structure and ground state.", "Another structure of this formula, one built by analogy with a form of TlIn₃, in space group P4/mmm, lies 9 meV per atom below the crystal."]}, "run_times": {"this_property": ["r²SCAN single point with electric field gradients, 2 runs (4 atoms): 6 s (5,292 k-points) and 15 s (11,664 k-points) on 16 vCPUs.", "r²SCAN single point (4 atoms, 2,646 k-points): 18 s on 4 vCPUs (AMD EPYC).", "Together these used 6.8 vCPU-minutes."]}}